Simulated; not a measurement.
{"formula": "InHF", "space_group": "C2/m", "property": "optical response and colour of a metal", "method": {"name": "r²SCAN+rVV10", "program": "dft", "known_error": "In our tests on 21 metals, its reflectance near 633 nm missed the measured one by 4 percentage points in the median, but by 19 to 28 in copper, TiN and AuAl₂, and in an earlier test by 38 in VN."}, "notes": ["The spectrum is that of independent particles, without local fields or spin–orbit coupling. The free electrons' damping isn't calculated, but taken as 0.1 eV. The transitions between bands are smeared by 0.1 eV, and their lifetimes, which would smooth peaks and dips, are left out.", "A reflectance is a flat surface's at normal incidence, and the colour is that of its mirror reflection in daylight. They and ε are means over polarisations. The film is free-standing and has that mean ε, and the sunlight is AM1.5G. The sphere is far smaller than the wavelength, and a value for a range is a mean over photon energy.", "Local fields would change ε most for light polarised perpendicular to its layers.", "The lowest plasmon is taken as the first energy at which ε₁ rises through zero with an ε₂ under 2, or under 5 if that zero is sharp. The strongest peak of energy loss can lie far higher."], "values": {"unscreened_plasma_energy_of_free_electrons_eV": 2.12, "least_unscreened_plasma_energy_over_polarisations_eV": 1.07, "polarisation_of_plasmon_and_onset": "in the direction in which the crystal conducts best", "lowest_plasmon_eV": 5.33, "interband_onset_eV": 0.32, "reflectance_percent": {"450 nm": 38, "550 nm": 34, "633 nm": 33, "650 nm": 33}, "permittivity_at_633_nm": {"ε1": 2.5, "ε2": 4.2}, "interband_ε2": {"0.5 eV": 4.9, "0.75 eV": 12, "1 eV": 13, "1.25 eV": 8.5, "1.5 eV": 6.1, "2 eV": 4.1, "3 eV": 5.3, "5 eV": 3.0}, "colour_CIELAB": {"L*": 65, "a*": 2, "b*": -5, "C*": 6}, "sunlight_absorbed_by_an_opaque_piece_percent": 66, "daylight_through_a_10_nm_film_percent": 62, "width_of_hyperbolic_range_eV": 1.61, "absorption_of_a_small_sphere_in_water_um2_per_um3": {"400 to 700 nm": 14, "700 to 1350 nm": 3.0}, "mean_interband_ε2_from_800_to_2500_nm": 9.7}, "structure": {"cell": {"a": 9.934, "b": 3.868, "c": 5.391, "beta": 116.35}, "sites": [["In", "4i", 0.1731, 0, 0.6619], ["H", "4g", 0, 0.0966, 0], ["F", "4i", 0.3485, 0, 0.1067]], "relaxed_in": "r²SCAN+rVV10", "starting_structure": "a calculated one from the Alexandria database"}, "ground_state": {"method": "r²SCAN+rVV10", "program": "dft", "energy_above_hull_meV_per_atom": 79, "magnetic_order": "none"}, "notes_on_the_results": {"notes": ["The free electrons' plasma energy is 2.12 eV (3.2 along a, 1.4 along b and 1.1 perpendicular to the ab plane). The plasmon is given for light polarised in the direction in which the crystal conducts best. That polarisation's ε₁ first rises through zero at 0.48 eV, but with an ε₂ of 22 that is too damped to count as a plasmon. The lowest zero that is sharp, or has little loss, is the plasmon at 5.33 eV.", "Up to 8 eV, the mean ε₂ of the transitions between bands has local peaks of 14 at 0.9 eV and 6.8 at 2.6 eV. For light polarised in the direction in which the crystal conducts best, the ε₂ of the transitions between bands first reaches 1 at 0.32 eV. A clear window, in which it stays under 1 just above the plasmon, is looked for only where the plasmon lies under 5 eV.", "At 633 nm, by axis, ε is −6.6 + 10i along a, 4.6 + 0.36i perpendicular to the ab plane and 9.6 + 2.3i along b. Depending on the polarisation, the reflectance runs from 13 to 60%, a contrast of 46 points by the unrounded values.", "Between 0.5 and 5 eV, a small sphere of it in water absorbs with its most prominent peak at 3.55 eV, where its cross-section for each volume is 87 μm² per μm³ and ε is −3.0 + 1.6i for the polarisation that absorbs most. The sphere's plasmon needs ε₁ near −3.5 and a small ε₂.", "From 2.78 eV to 4.39 eV the crystal is hyperbolic: ε₁ is negative for one polarisation and positive for another, and in both larger in size than ε₂. The loss matters least at 3.20 eV, where ε is −4.9 + 2.2i along a and 5.8 + 1.4i perpendicular to the ab plane. Its lower end is set by the negative ε₁, and just beyond it ε is −6.4 + 6.4i at 5° from a. Its upper end is set by the negative ε₁, and just beyond it ε is −1.0 + 1.0i along a.", "The remaining notes are on the crystal's structure and ground state.", "The crystal's relaxation began in space group P-1 with 6 atoms in the primitive cell, and ended within 0.03 Å of the higher symmetry of space group C2/m."]}, "run_times": {"this_property": ["r²SCAN+rVV10 single point with independent-particle optics (6 atoms, 640 k-points, 320-point k-mesh for the optics, 51 bands, k·p interpolation between the k-points): 17 s on 16 vCPUs (Intel Xeon)."]}}